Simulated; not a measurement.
{"formula": "CaPt2Sn", "space_group": "P6_3/mmc", "property": "plasma frequency and Fermi velocity", "method": {"name": "r²SCAN", "program": "The DFT code and BoltzTraP2 26.3.1", "known_error": "In our tests on 28 metals, its plasma frequencies missed the measured ones by 13% in the median and were mostly too high, most of all in the magnets Fe and FeSn, at 1.7 and 2.6 times the measured."}, "notes": ["BoltzTraP2 interpolated the bands from 680 irreducible k-points. The sums over the Fermi surface are at 300 K, without spin–orbit coupling. The plasma frequency is Drude's, unscreened. All electrons are taken to have one mean free path λ, which isn't calculated. Correlations that make electrons heavier are left out."], "values": {"plasma_frequency_eV": 5.66, "rms_fermi_velocity_1e5_m_per_s": 6.79, "resistivity_times_mean_free_path_1e-16_ohm_m2": 11.6, "lowest_plasma_frequency_eV": 4.48, "highest_plasma_frequency_eV": 6.16, "resistivity_times_mean_free_path_along_best_axis_1e-16_ohm_m2": 10.1, "resistivity_times_mean_free_path_along_worst_axis_1e-16_ohm_m2": 16.5}, "structure": {"cell": {"a": 4.53, "c": 9.154}, "sites": [["Ca", "2c", "1/3", "2/3", 0.25], ["Pt", "4f", "1/3", "2/3", 0.5845], ["Sn", "2a", 0, 0, 0]], "relaxed_in": "r²SCAN", "starting_structure": "a calculated one from the Alexandria database"}, "ground_state": {"method": "r²SCAN", "program": "dft", "energy_above_hull_meV_per_atom": 89, "magnetic_order": "none"}, "notes_on_the_results": {"notes": ["The plasma frequency is 6.16 eV in the ab plane and 4.48 along c, with a root mean square of 5.66. On their own k-mesh, these sums have 0.54 states per eV and atom at the Fermi level.", "The resistivity times λ is 10.1 × 10⁻¹⁶ Ω m² in the ab plane and 16.5 along c, with a harmonic mean of 11.6."]}, "run_times": {"this_property": ["r²SCAN single point with band energies, 2 runs (8 atoms, 405 k-points): 19 s (bands at 42 k-points) and 29 s (bands at 108 k-points) on 4 vCPUs (Intel Xeon).", "r²SCAN single point with band energies, 5 runs (8 atoms, 405 k-points): from 10 s (bands at 264 k-points) to 20 s (bands at 680 k-points) on 16 vCPUs (Intel Xeon), summing to 67 s.", "BoltzTraP2, band interpolation and Boltzmann transport, 4 runs (8 atoms, 5 bands): from 13 s (264 irreducible k-points) to 17 s (680 irreducible k-points) on 4 vCPUs (Intel Xeon), summing to 60 s.", "Together these used 25 vCPU-minutes."]}}